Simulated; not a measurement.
{"formula": "Na4FePtO6", "space_group": "C2", "property": "Bader charges", "method": {"name": "r²SCAN+U (U = 2.5 eV on Fe), with Bader's analysis of the density", "program": "our DFT code", "known_error": "In our tests on over 100 crystals, our DFT code's and VASP's mean charges of an element differed by 0.01 e in the median, and by about 0.3 e at most, in perchlorates, where our DFT code's match a calculation with all the electrons."}, "notes": ["A Bader charge is not an oxidation state: in a salt it's usually smaller, and in an alloy it also counts how the atoms share the space.", "Our own script averages the atoms' charges, and gives any maximum of the density on a bond between two like atoms of a non-metal or metalloid to those atoms.", "Electrons between the atoms, as in an electride, count as an atom's unless the density has a maximum there.", "The values leave out spin–orbit coupling.", "The remaining notes are on the crystal's structure and ground state.", "r²SCAN+U can choose the wrong magnetic order, or give one to a crystal that really has none."], "caution": "The crystal's structure or ground state is in some doubt; see the notes after the results.", "structure": {"cell": {"a": 5.384, "b": 9.32, "c": 5.604, "beta": 109.09}, "sites": [["Na", "2a", 0, 0, 0], ["Na", "2a", 0, 0.3163, 0], ["Na", "2a", 0, 0.6588, 0], ["Na", "2b", 0, 0.1578, 0.5], ["Fe", "2b", 0, 0.4909, 0.5], ["Pt", "2b", 0, 0.8253, 0.5], ["O", "4c", 0.2034, 0.6597, 0.708], ["O", "4c", 0.2485, 0.4731, 0.2914], ["O", "4c", 0.2433, 0.8413, 0.2931]], "relaxed_in": "r²SCAN+U (U = 2.5 eV on Fe)", "starting_structure": "a guess, made by putting other elements into another crystal's structure, and relaxing or resizing it with learned potentials"}, "values": {"mean_charges_e": {"Na": 0.86, "Fe": 1.89, "Pt": 1.66, "O": -1.17}, "mean_basin_volumes_Å3": {"Na": 7.6, "Fe": 7.8, "Pt": 12.4, "O": 13.7}}, "ground_state": {"method": "r²SCAN+U", "program": "our DFT code", "energy_above_hull_meV_per_atom": 16, "magnetic_order": "ferrimagnetic", "kind_of_order_is_decided_in_this_method": false}, "notes_on_the_results": {"notes": ["The remaining notes are on the crystal's structure and ground state.", "The magnetic order is undecided, since the lowest states are too close to rank with confidence.", "The ground state's Fermi level lies about 0.2 eV below a gap of about 2.0 eV, with 1 hole between them for every 12 atoms.", "The crystal comes out as a metal with its U, which suits insulators: a U favours moments, and an order of charges or orbitals that would open a gap can be missed."]}, "run_times": {"this_property": ["Our DFT code, r²SCAN+U single point with Bader charges (12 atoms, 756 k-points, spin-polarised): 93 s on 16 vCPUs (Intel Xeon)."]}}